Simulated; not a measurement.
{"formula": "LaNI", "space_group": "C2/m", "property": "relaxed structure and formation energy", "method": {"name": "r²SCAN+rVV10", "program": "dft", "known_error": "On layered crystals in our tests, it missed measured formation enthalpies by 0.08 eV per atom and volumes by 1.9% on average. Its competing phases and elements may have used any of our builds. Put on one zero, their energies agreed within 0.13 meV per atom in nine of ten, but about one magnetic run in fifty ended in another state."}, "notes": ["The values with spin–orbit coupling rest on a further run, with no atom moved. All the others leave it out.", "The hull is built from a list of measured and predicted phases of these elements, in the same method. Most of those were relaxed by a learned potential and then loosely by DFT, which in a few left the potential's cell as it was.", "The formation energy is relative to double hcp La, N₂ molecules and solid I₂.", "Our list of phases has no other structure of this formula, so none was compared."], "caution": "Some of these results are doubtful; see the notes after them.", "structure": {"cell": {"a": 7.642, "b": 3.951, "c": 10.572, "beta": 92.89}, "sites": [["La", "4i", 0.1459, 0, 0.1255], ["N", "4i", 0.4172, 0, 0.0256], ["I", "4i", 0.1665, 0, 0.6636]], "relaxed_in": "r²SCAN+rVV10", "before_relaxation": {"source": "a calculated one from the Alexandria database", "space_group": "C2/m", "cell": {"a": 7.701, "b": 4, "c": 11.237, "beta": 92.1}, "sites": [["La", "4i", 0.1476, 0, 0.1182], ["N", "4i", 0.417, 0, 0.023], ["I", "4i", 0.1703, 0, 0.6837]]}}, "values": {"formation_energy_eV_per_atom": -1.58, "energy_above_hull_meV_per_atom": 37, "cohesive_energy_eV_per_atom": 5.07, "band_gap_eV": 0.83, "gap_is_direct": false, "least_direct_gap_eV": 0.96, "density_g_per_cm3": 5.83, "volume_Å3_per_atom": 26.57, "magnetic_order": "none", "formation_energy_with_spin_orbit_eV_per_atom": -1.572, "band_gap_with_spin_orbit_eV": 0.82, "least_direct_gap_with_spin_orbit_eV": 0.96, "dimensions_of_bonding": 2, "is_polar": false, "nearest_neighbours_Å": {"N–N": 1.4, "La–N": 2.37, "La–I": 3.26}, "neighbours": {"La": "5 N (1 at 2.37, 2 at 2.57 and 2 at 2.81 Å), 3 I (2 at 3.26 and 1 at 3.35 Å) and 1 La at 3.38 Å", "N": "1 N at 1.40 Å and 5 La (1 at 2.37, 2 at 2.57 and 2 at 2.81 Å)", "I": "3 La (2 at 3.26 and 1 at 3.35 Å)"}, "lowest_mixture_of_other_formulas": [{"formula": "La2NI3", "space_group": "P-1", "share_of_atoms": 0.5, "formation_energy_eV_per_atom": -1.859, "structure_is_by_analogy": true}, {"formula": "La2N2I", "space_group": "C2/m", "share_of_atoms": 0.417, "formation_energy_eV_per_atom": -1.64, "structure_is_from": "our own calculations"}, {"formula": "N2", "space_group": "P4_2/mnm", "share_of_atoms": 0.083, "formation_energy_eV_per_atom": -0.047, "structure_is_from": "the Materials Project"}], "energy_above_that_mixture_meV_per_atom": 37}, "notes_on_the_results": {"notes": ["DFT reaches this structure both by itself and after a learned potential has taken the relaxation's first steps. No distortion of lower symmetry was looked for, except any that an order of spins or orbitals brings, so the crystal may be unstable against one.", "Through its 5 N and 3 I, La shares faces with 3 La, and edges with 8 La.", "The strongest bonds, judged by their lengths, form layers, and the shortest contact between those is I–I at 4.19 Å.", "No moments survive from a start with parallel spins.", "The band gap is indirect, from a point near k = (0.57, 0.37, 0.25) to the zone-boundary point k = (1, 0, −0.5). The least direct gap lies at the zone-boundary point k = (1, 0, 0). Here k is in the reciprocal axes of the conventional cell.", "At its size, the gap in r²SCAN+rVV10 is typically 20 to 40% too narrow, by our tests, and can be under half the real one."]}, "run_times": {"relaxation_and_ground_state": ["The learned potential PET-MAD, first guess at the structure, which DFT may not use (6 atoms): 14 s on 4 vCPUs (Intel Xeon).", "r²SCAN+rVV10 single point, 5 runs (6 atoms): from 7 s (80 k-points) to 14 s (48 k-points, spin-polarised) on 4 vCPUs (AMD EPYC), summing to 54 s.", "r²SCAN+rVV10 relaxation, 2 runs (6 atoms): 7 s (240 k-points, 2 steps) and 11 s (120 k-points, 8 steps) on 16 vCPUs (AMD EPYC).", "r²SCAN+rVV10 relaxation, 2 runs (6 atoms): 7 s (60 k-points, 4 steps) and 13 s (48 k-points, 6 steps) on 4 vCPUs (AMD EPYC).", "r²SCAN+rVV10 single point with band energies (6 atoms, 144 k-points, bands at 235 k-points): 9 s on 16 vCPUs (AMD EPYC).", "r²SCAN+rVV10 single point with band energies (6 atoms, 144 k-points, bands at 33 k-points): 14 s on 4 vCPUs (AMD EPYC).", "r²SCAN+rVV10+SOC single point with band energies (6 atoms, 80 k-points, bands at 11 k-points): 9 s on 16 vCPUs (AMD EPYC).", "Together these used 16 vCPU-minutes."]}}